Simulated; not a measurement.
{"formula": "FeAlSi", "space_group": "I4mm", "property": "magnetic moments under pressure", "method": {"name": "r²SCAN, from cells of slightly less and more volume with the shape and atoms relaxed, at 0 K", "program": "dft", "known_error": "In our tests of r²SCAN on three strongly magnetic metals, the net moment's fall with pressure was within 12% of the measured one in two of them, but three times too small in YFe₂, and in 29 crystals whose d ln m/d ln V was 1 or more, another meta-GGA found no magnetic order in half, and typically differed by a factor of two in the rest."}, "notes": ["The remaining notes are on the crystal's structure and ground state.", "r²SCAN puts the magnetic metals Cr, Fe and Co too low in energy beside many of their compounds, so one that has been made can seem unstable, most of all where that element is among its competing phases.", "r²SCAN can give a metal moments that are too large, or that the real one lacks, and can choose the wrong order."], "caution": "The crystal's structure or ground state is in some doubt; see the notes after the results.", "values": {"log_moment_slope_with_log_volume": 1.85, "hydrostatic_bulk_modulus_GPa": 163}, "structure": {"cell": {"a": 3.051, "c": 7.784}, "sites": [["Fe", "2a", 0, 0, 0], ["Al", "2a", 0, 0, 0.3273], ["Si", "2a", 0, 0, 0.6426]], "relaxed_in": "r²SCAN", "starting_structure": "a calculated one from the Alexandria database"}, "ground_state": {"method": "r²SCAN", "program": "dft", "energy_above_hull_meV_per_atom": 39, "magnetic_order": "antiferromagnetic", "kind_of_order_is_decided_in_this_method": false}, "notes_on_the_results": {"notes": ["With 2% less and more volume (steps of 0.02 in ln V), and the shape and atoms relaxed, in the same magnetic order, the pressure changes by +3.41 and −3.10 GPa, which is a bulk modulus of 163 GPa. Each 1% of volume changes a by 0.33% and c by 0.34%.", "The integral of the spin density's size, which is 0.51 μB per atom, changes by −3.60% when squeezed and by +3.79% when stretched, so d ln m/d ln V is 1.85.", "The remaining notes are on the crystal's structure and ground state.", "The magnetic order is undecided, since the lowest states are too close to rank with confidence."]}, "run_times": {"this_property": ["r²SCAN relaxation in a fixed cell, 5 runs (6 atoms, 1,152 k-points, spin-polarised): from 9 s (2 steps) to 21 s (3 steps) on 16 vCPUs (Intel Xeon), summing to 71 s."]}}